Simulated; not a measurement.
{"formula": "CaAl12", "space_group": "I4/mmm", "property": "Bader charges", "method": {"name": "r²SCAN, with Bader's analysis of the density", "program": "our DFT code", "known_error": "In our tests on over 100 crystals, our DFT code's and VASP's mean charges of an element differed by 0.01 e in the median, and by about 0.3 e at most, in perchlorates, where our DFT code's match a calculation with all the electrons."}, "notes": ["Sites are numbered by element in the order of the structure's list, and are given only where an element's atoms differ by 0.05 e or more.", "A Bader charge is not an oxidation state: in a salt it's usually smaller, and in an alloy it also counts how the atoms share the space.", "Our own script averages the atoms' charges, and gives any maximum of the density on a bond between two like atoms of a non-metal or metalloid to those atoms.", "Electrons between the atoms, as in an electride, count as an atom's unless the density has a maximum there."], "values": {"mean_charges_e": {"Ca": 1.35, "Al": -0.11}, "charges_of_unlike_sites_e": {"Al1": -0.23, "Al2": 0.09, "Al3": -0.2}, "mean_basin_volumes_Å3": {"Ca": 14.3, "Al": 17.9}}, "structure": {"cell": {"a": 9.274, "c": 5.332}, "sites": [["Ca", "2a", 0, 0, 0], ["Al", "8f", 0.25, 0.25, 0.25], ["Al", "8i", 0.3547, 0, 0], ["Al", "8j", 0.2788, 0.5, 0]], "relaxed_in": "r²SCAN", "starting_structure": "a calculated one from the Alexandria database"}, "ground_state": {"method": "r²SCAN", "program": "our DFT code", "energy_above_hull_meV_per_atom": 40, "magnetic_order": "none"}, "run_times": {"this_property": ["Our DFT code, r²SCAN single point with Bader charges (13 atoms, 384 k-points): 31 s on 4 vCPUs (AMD EPYC)."]}}